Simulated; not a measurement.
{"formula": "LiSrNb2O6F", "space_group": "I-4m2", "property": "electric field gradients and quadrupole couplings", "method": {"name": "r²SCAN", "program": "dft", "known_error": "In our tests on 74 crystals, 83 quadrupole couplings of various elements lay typically 10% from the measured ones, and within 25% four times in five, though small ones can be far off."}, "notes": ["The gradients are for atoms at rest. Vzz is the tensor's principal value of largest size. A coupling is the size of eQVzz/h, for the isotope's tabulated quadrupole moment Q (Stone, IAEA, INDC(NDS)-0833, 2021). A site's number counts its element's sites in the structure's order.", "The remaining notes are on the crystal's structure and ground state.", "The gap in r²SCAN is typically 20 to 30% too narrow, by our tests."], "caution": "Some of these results are doubtful; see the notes after them.", "values": {"sites": {"Li": {"Vzz_1e21_V_per_m2": 0.2, "asymmetry": 0.0, "isotope": "7Li", "quadrupole_coupling_size_MHz": 0.198, "highest_NQR_line_MHz": 0.099}, "Sr": {"Vzz_1e21_V_per_m2": -2.62, "asymmetry": 0.0, "isotope": "87Sr", "quadrupole_coupling_size_MHz": 19.3, "highest_NQR_line_MHz": 3.22}, "Nb": {"Vzz_1e21_V_per_m2": 6.24, "asymmetry": 0.09, "Vzz_axis": "along c (towards a neighbouring O)", "isotope": "93Nb", "quadrupole_coupling_size_MHz": 48.3, "highest_NQR_line_MHz": 8.04}, "O1": {"Vzz_1e21_V_per_m2": 3.23, "asymmetry": 0.1, "isotope": "17O", "quadrupole_coupling_size_MHz": 2.0, "highest_NQR_line_MHz": 0.599}, "O2": {"Vzz_1e21_V_per_m2": 3.62, "asymmetry": 0.15, "isotope": "17O", "quadrupole_coupling_size_MHz": 2.24, "highest_NQR_line_MHz": 0.669}, "O3": {"Vzz_1e21_V_per_m2": -2.18, "asymmetry": 0.87, "isotope": "17O", "quadrupole_coupling_size_MHz": 1.35, "highest_NQR_line_MHz": 0.365}, "F": {"Vzz_1e21_V_per_m2": 2.95, "asymmetry": 0.0}}}, "structure": {"cell": {"a": 3.827, "c": 20.312}, "sites": [["Li", "2a", 0, 0, 0], ["Sr", "2c", 0, 0.5, 0.25], ["Nb", "4f", 0, 0.5, 0.6307], ["O", "4e", 0, 0, 0.1553], ["O", "4e", 0, 0, 0.3429], ["O", "4f", 0, 0.5, 0.5437], ["F", "2d", 0, 0.5, 0.75]], "relaxed_in": "r²SCAN", "starting_structure": "a calculated one from the Materials Project"}, "ground_state": {"method": "r²SCAN", "program": "dft", "energy_above_hull_meV_per_atom": 41, "magnetic_order": "none"}, "notes_on_the_results": {"notes": ["By Löwdin's projections, Nb's d orbitals hold 3.07 electrons, and dxy + dx²−y² − (dxz + dyz)/2 − dz² is −0.18, with z along the axis of Vzz. These counts move charge from anions to cations, so they compare only between sites with like neighbours, and to about 0.03 electron. A positive imbalance makes Vzz more positive, but uneven p orbitals, which aren't counted, often outweigh it.", "Where the asymmetry is near 1, Vzz's sign and axis say little."]}, "run_times": {"this_property": ["r²SCAN single point with electric field gradients (11 atoms, 256 k-points): 16 s on 4 vCPUs (Intel Xeon).", "r²SCAN single point (11 atoms, 256 k-points): 20 s on 4 vCPUs (Intel Xeon).", "Together these used 2.4 vCPU-minutes."]}}